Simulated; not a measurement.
{"formula": "La12Co5Ni", "space_group": "C2/m", "property": "relaxed structure and formation energy", "method": {"name": "r²SCAN+rVV10", "program": "dft", "known_error": "On layered crystals in our tests, it missed measured formation enthalpies by 0.08 eV per atom and volumes by 1.9% on average. Its competing phases and elements may have used any of our builds. Put on one zero, their energies agreed within 0.13 meV per atom in nine of ten, but about one magnetic run in fifty ended in another state."}, "notes": ["A learned potential took the relaxation's first steps, and DFT finished it. No distortion of lower symmetry was looked for, except any that an order of spins or orbitals brings, so the crystal may be unstable against one.", "The hull is built from a list of measured and predicted phases of these elements, in the same method. Most of those were relaxed by a learned potential and then loosely by DFT, which in a few left the potential's cell as it was.", "In our tests the cohesive energies of 22 transition metals missed by 0.4 eV per atom on average, and a compound carries its elements' errors in proportion.", "The states at the Fermi level are averaged over about 0.1 eV.", "A label such as La1 counts that element's sites, in the structure's order.", "Our list of phases has no other structure of this formula, so none was compared.", "r²SCAN puts the magnetic metals Cr, Fe and Co too low in energy beside many of their compounds, so one that has been made can seem unstable, most of all where that element is among its competing phases. In our tests, the formation energies of CoSb, Co₂P, Zr₂Co, HfCo₂, FeGe, FeSi and Cr₃Si lay about 0.1 to 0.2 eV per atom above measured ones, but those of Pt's alloys with Cr or Fe (CrPt₃, FePt, FePt₃ and Fe₃Pt) lay about as far below."], "caution": "Some of these results are doubtful; see the notes after them.", "structure": {"cell": {"a": 7.014, "b": 12.264, "c": 12.748, "beta": 99.5}, "sites": [["La", "4i", 0.1901, 0, 0.6159], ["La", "4i", 0.3684, 0, 0.1168], ["La", "8j", 0.1339, 0.1662, 0.8858], ["La", "8j", 0.2015, 0.329, 0.6158], ["Co", "2a", 0, 0, 0], ["Co", "4g", 0, 0.3339, 0], ["Co", "4h", 0, 0.1664, 0.5], ["Ni", "2d", 0, 0.5, 0.5]], "relaxed_in": "r²SCAN+rVV10", "before_relaxation": {"source": "a calculated one from the Alexandria database", "space_group": "C2/m", "cell": {"a": 7.09, "b": 12.282, "c": 13.147, "beta": 100.26}, "sites": [["La", "4i", 0.1964, 0, 0.6143], ["La", "4i", 0.3719, 0, 0.1143], ["La", "8j", 0.1294, 0.1664, 0.8872], ["La", "8j", 0.2079, 0.3295, 0.6142], ["Co", "2a", 0, 0, 0], ["Co", "4g", 0, 0.3337, 0], ["Co", "4h", 0, 0.1666, 0.5], ["Ni", "2d", 0, 0.5, 0.5]]}}, "values": {"formation_energy_eV_per_atom": 0.049, "energy_above_hull_meV_per_atom": 120, "cohesive_energy_eV_per_atom": 4.43, "band_gap_eV": 0.0, "states_at_fermi_level_per_eV_per_atom": 0.96, "unenhanced_sommerfeld_coefficient_mJ_per_K2_per_mol_of_atoms": 2.26, "density_g_per_cm3": 6.2, "volume_Å3_per_atom": 30.04, "magnetic_order": "ferromagnetic", "kind_of_order_is_decided_in_this_method": true, "net_moment_μB_per_formula_unit": 1.31, "dimensions_of_bonding": 2, "is_polar": false, "nearest_neighbours_Å": {"La–Co": 2.73, "La–Ni": 2.81}, "neighbours": {"La1 and La4": "2 Co at 2.73 to 2.75 Å, 1 Ni at 2.81 to 2.82 Å and 12 La at 3.64 to 4.21 Å", "La2": "3 Co (1 at 2.76 and 2 at 2.77 Å)", "La3": "3 Co (1 at 2.73, 1 at 2.76 and 1 at 2.77 Å) and 3 La (1 at 3.71, 1 at 3.72 and 1 at 3.73 Å)", "Co1, Co2 and Co3": "6 La at 2.73 to 2.77 Å [octahedron, angles 83 to 95°]", "Ni": "6 La (4 at 2.81 and 2 at 2.82 Å) [octahedron, angles 83 to 97°]"}, "lowest_mixture_of_other_formulas": [{"formula": "La4Co", "space_group": "I4_1/amd", "share_of_atoms": 0.432, "formation_energy_eV_per_atom": -0.035, "structure_is_from": "Alexandria"}, {"formula": "LaCo", "space_group": "P6_3/mmc", "share_of_atoms": 0.383, "formation_energy_eV_per_atom": -0.054, "structure_is_from": "our own calculations"}, {"formula": "La7Ni3", "space_group": "P6_3mc", "share_of_atoms": 0.185, "formation_energy_eV_per_atom": -0.19, "structure_is_from": "the Materials Project"}], "energy_above_that_mixture_meV_per_atom": 120}, "notes_on_the_results": {"notes": ["The strongest bonds, judged by their lengths, form layers, and the shortest contact between those is La–La at 4.07 Å.", "The formation energy is relative to double hcp La, ferromagnetic fcc Co (lower in r²SCAN+rVV10 than its usual form) and ferromagnetic fcc Ni.", "The relaxed crystal is itself among the listed phases, one from Alexandria.", "DFT often gives a metal weak moments that the real one lacks, so this one's may not be real."]}, "run_times": {"relaxation_and_ground_state": ["The learned potential PET-OMat, first guess at the structure, which DFT may not use (18 atoms): 10 s on 4 vCPUs (AMD EPYC).", "r²SCAN+rVV10 single point, 14 runs (18 atoms): from 24 s (105 k-points, light settings) to 5.0 min (105 k-points, spin-polarised, light settings) on 16 vCPUs, summing to 25 min.", "r²SCAN+rVV10 relaxation (18 atoms, 75 k-points, spin-polarised, 7 steps): 3.2 min on 16 vCPUs (Intel Xeon).", "r²SCAN+rVV10 single point with band energies (18 atoms, 196 k-points, bands at 151 k-points, spin-polarised): 7.0 min on 16 vCPUs (Intel Xeon).", "Together these used 9.3 vCPU-hours."]}}